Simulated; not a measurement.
{"formula": "Ga2TeSe2", "space_group": "I4_1md", "property": "self-trapping of a carrier as a small polaron", "of": {"carrier": "electron"}, "method": {"name": "r²SCAN+rVV10 supercell at one k-point, searched from several distortions in PBEsol, with the carrier's self-interaction avoided by taking its energy from an orbital of the distorted, neutral cell and its forces from a run with a twentieth of it, and corrected for the cell's size", "program": "VASP 6.6.1, with our DFT code for the permittivities, and pydefect 0.10.1 for the correction", "known_error": "In 34 cases in oxides and halides, of which only three were free holes, it agreed with measurement on whether a carrier traps itself."}, "notes": ["The supercell has 50 atoms, and its images lie 10.7 Å apart. In that cell, at one mean-value k-point, away from Γ, VASP relaxed two starting distortions with PBEsol, and then with r²SCAN+rVV10 the lowest that stayed localised. In r²SCAN+rVV10, at that k-point, the undistorted cell's lowest empty orbital is 53% on Ga, 30% on Se and 17% on Te, counting only what lies within spheres about the atoms, which would miss much of it if it is s-like. The electron's level is the energy of the lowest empty orbital of the distorted, neutral cell.", "A starting distortion around a single atom was calculated for Ga, and for no other element.", "The values leave out spin–orbit coupling.", "The remaining notes are on the crystal's structure and ground state.", "The gap in r²SCAN+rVV10 is typically 20 to 30% too narrow, by our tests.", "With spin–orbit coupling a gap in r²SCAN+rVV10 is usually too narrow, so it needn't be nearer the real one than the gap without."], "structure": {"cell": {"a": 7.279, "c": 10.672}, "sites": [["Ga", "8b", 0, 0.2252, 0], ["Te", "4a", 0, 0, 0.5994], ["Se", "8b", 0, 0.2497, 0.2256]], "relaxed_in": "r²SCAN+rVV10", "starting_structure": "a calculated one from the Materials Project"}, "values": {"trapping_energy_eV": 0.0}, "ground_state": {"method": "r²SCAN+rVV10", "program": "our DFT code", "energy_above_hull_meV_per_atom": 0, "magnetic_order": "none"}, "notes_on_the_results": {"notes": ["A localised electron is only metastable, and costs 0.11 eV more than a free one at the conduction-band bottom. So the trapping energy is given as 0. Its level lies 0.57 eV below that edge, and the distortion costs 0.68 eV.", "34% of its orbital is on one Ga, with 22% on one Te and 28% in all on three Se nearby. The Ga's 3 bonds to Se, of 2.41 to 2.47 Å, lengthen by 0.16 Å, and its bond to Te, of 2.57 Å, lengthens by 0.25 Å. At one Te, the angle between its two bonds closes from 103° to 94°.", "These energies already include pydefect's correction for the cell's small size, mostly for the ions' polarisation beyond it. It lowers the electron's energy by 0.08 eV and deepens its level by 0.16 eV, but those parts depend on the supercell, and only the totals belong to the crystal. The correction uses a high-frequency permittivity of 6.1 to 6.6 by axis, and a static permittivity of 7.8 to 9.5 by axis."]}, "run_times": {"this_property": ["Our DFT code, r²SCAN single point, 2 runs (10 atoms): 11 s (75 k-points) and 16 s (5×5×5 k-mesh) on 4 vCPUs (Intel Xeon 6975P-C).", "Our DFT code, r²SCAN single point with band energies, 2 runs (10 atoms, 75 k-points): 20 s (bands at 18 k-points) and 23 s (bands at 43 k-points) on 4 vCPUs (Intel Xeon 6975P-C).", "Our DFT code, r²SCAN DFPT Γ-point phonons, permittivity and Born charges with their ground state (10 atoms, 75 k-points, further k-points of its own for the field's response): 49 s on 16 vCPUs (AMD EPYC).", "pydefect, finite-size charge corrections, 3 runs: 3 s each on 4 vCPUs (AMD EPYC), summing to 9 s."]}}